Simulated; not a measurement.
{"property": "hyperfine couplings of a paramagnetic defect, as ESR and ENDOR would see them", "host": "monoclinic HfO₂", "formula": "HfO2", "defect": "N on a site of O next to an interstitial Li", "symbol": "N_O–Li_i", "charge": -1, "spin_S": "1/2", "lies_on": "site 1 of O's 2 kinds (4 Hf at a mean 2.20 Å in the crystal)", "method": "Every coupling is calculated by DFT, and not measured, in the plane-wave PAW program VASP 6.6.1 (a patched build), with the tensors as in Szász, Hornos, Marsman and Gali (Phys. Rev. B 88, 075202). Each is under its method's name: the screened hybrid HSE06; DD-PBE0, an unscreened hybrid with a share of 1/ε∞ = 0.22 of exact exchange (with ε∞ from r²SCAN in our DFT code); the meta-GGA r²SCAN; or the GGA PBEsol. With less exact exchange a trapped carrier tends to spread further. The cell has 144 sites, on r²SCAN's lattice from our DFT code, with the Γ point alone, a cutoff of 435 eV and the PAW files Hf_sv, Li_sv_GW, N and O. The starting structure and the spin came from an earlier search over sites, shapes and spins, in r²SCAN and HSE06 in our DFT code. HSE06 relaxed it at that spin, aiming at forces under 0.05 eV/Å. Each method was then made self-consistent at that one structure and spin, from HSE06's orbitals. The contact term includes VASP's perturbative term for the core's polarisation at N and O, which VASP finds with a GGA's potential in every method. It leaves out the frozen core's polarisation at Hf. No quadrupole coupling is given for Hf, as the field gradient there depends too much on the PAW file or on spin–orbit coupling. The calculation is scalar-relativistic, with no spin–orbit coupling, and so has no g shift and no orbital term. It has no vibrations either. Nuclear spins, moments and abundances are from EasySpin's table, after Stone (IAEA INDC(NDS)-0658 and 0650).", "lab_check": "Couplings of a host's own d metal, or of a guest like it, with spin in its d shell are hardly checked, and may be as poor as those of other transition metals. For transition-metal guests' own nuclei, the method missed its check against 28 measured couplings: HSE06's median error in a coupling's size was 39%, with 8 within 30%. DD-PBE0's was 39%, r²SCAN's 51% and PBEsol's 48%. Even the 16 d³ and d⁵ ions of V to Fe, which have little orbital moment, were all too small in size in HSE06, by 30 to 57%. The 5 d⁷ and d⁸ ions of Co, Ni and Cu, whose orbital term is left out, were all too large, by 15 to 216%. For nuclei other than transition-metal guests' own, the method passed its check against 73 measured couplings of 45 centres: HSE06's median error in a coupling's size was 7%, with 65 within 30%. DD-PBE0's was 7%, r²SCAN's 10% and PBEsol's 19%. HSE06's median error in 16 measured quadrupole couplings' sizes was 8%, and 58 of 71 centres had the point group of their source's model. Signs weren't checked, and many of the measured values were read from abstracts or from others' tables. Another 8 measured centres have no finished calculation.", "known_error": "In tests in HSE06 on a few centres, the largest coupling of the atom with the most spin changed by up to 7% in a cell twice as large (5 centres, in SiC, AlN, Si₃N₄ and HfO₂), by up to 3% with a higher cutoff and finer grids (9 centres), and by under 1% when relaxed further (10). In the first two of those tests, weaker couplings changed by up to 11% and 6%. All of those were at the Γ point. For five more centres in smaller cells of InGaZnO₄, In₂O₃ and ZnO, three of them at a mean-value point, the higher cutoff and finer grids changed none by over 4%. In narrower gaps the spin reaches further, and the errors are larger: for Se⁺ in Si, in PBEsol, 512 sites on a mesh changed the nearest Si's coupling by about 20%, and a weaker one by over a factor of two. Each PAW file was tested on a few small radicals or free ions, against all-electron X2C in PySCF in the same functional, with the coupling's operator by our own code. Each isotope below has VASP's error in a for the worst test with s-like spin, and for the worst with pure p or d spin, whose a comes from polarisation alone, where there was such a test. Those errors are percentages of the all-electron HSE06 value, and a positive one lies on the side away from zero. With p or d spin, much of r²SCAN's and PBEsol's difference from HSE06 in a is this error in the core's treatment, so b and the atoms' spins compare the functionals more fairly. The field gradients weren't tested in that way. Quadrupole couplings of B, Zn, Ga, Ge and In may be somewhat off. Searching 61 defects again, with three times the random moves, found a lower state at 7 of their 183 stable charges (4%).", "definitions": "Couplings are for H = S·A·I, with the state's whole spin S, and include the sign of the isotope's magnetic moment. The isotropic part a is the contact term. The axial part b is half of the dipolar principal value of largest size, so an axial tensor has a + 2b along its axis and a − b across it. At g = 2, 28.0 MHz splits a line by 1 mT. Vzz is the electric field gradient's principal value of largest size, and η is |Vxx − Vyy|/|Vzz|. In the methods other than HSE06, b and Vzz are from the principal values whose axes lie nearest to HSE06's. An atom's spin is the net spin, in electrons, of all the space that is nearer to it than to any other atom, so a vacancy's is shared among its neighbours. The parts by angular momentum are those within its PAW sphere, which misses much of a diffuse orbital and can take in some of a neighbour's. Places are in Å from the defect's middle. They and the axes are in the Cartesian frame of the primitive cell below. A small v is a vacancy.", "notes": ["In the search this charge was never the lowest, at any Fermi level in the gap, so it would be seen only out of equilibrium, as after light or irradiation.", "Spin lies in the d shell of Hf. Except in high-spin d⁵ and octahedral d³, the missing orbital term can change its couplings by up to a factor of three, or even their sign.", "The quadrupole coupling of Li may be somewhat too large. "], "structure_in_HSE06": {"in_words": "One Li lies between the sites, with 3 O at 1.81 to 2.03 Å, 1 N at 2.04 Å and 6 Hf at 2.51 to 2.81 Å. One N lies on a 4-fold site of O, with 1 Li at 2.04 Å, 4 Hf at 2.13 to 2.23 Å and 5 O at 2.62 to 2.76 Å. Those two atoms are 2.04 Å apart.", "atoms_as_element_x_y_z_spin": ["Li -0.51 -0.45 -0.76 0.16", "N 0.51 0.45 0.76 0.00", "O -1.37 -1.76 0.13 0.03", "O -1.80 0.81 -0.90 0.01", "O 0.96 0.40 -1.86 0.03", "Hf -0.04 2.02 -0.57 0.00", "Hf 2.10 -0.68 -0.18 0.12", "Hf -0.51 -1.05 1.99 0.00", "Hf 1.66 1.46 2.37 0.00", "O 2.91 -0.01 1.70 0.00", "Hf -3.08 -0.67 -0.13 0.01", "O 1.06 3.03 1.02 0.00", "O 0.12 0.38 3.44 0.00", "Hf 0.41 -1.12 -3.26 0.10", "O 1.05 -2.25 1.02 0.03", "Hf -0.03 -3.20 -0.67 0.23", "O -0.80 -2.62 -2.54 0.03", "O -1.35 -0.02 -3.50 0.00", "O 1.65 -2.19 -1.69 0.08"]}, "spin_on_all_atoms_by_element": {"HSE06": {"Hf": 0.54, "Li": 0.16, "N": 0.0, "O": 0.3}, "DD-PBE0": {"Hf": 0.54, "Li": 0.16, "N": 0.0, "O": 0.3}, "r²SCAN": {"Hf": 0.55, "Li": 0.15, "N": 0.0, "O": 0.3}, "PBEsol": {"Hf": 0.55, "Li": 0.13, "N": 0.0, "O": 0.32}}, "isotopes": {"⁷Li": {"I": "3/2", "γ/2π_MHz/T": 16.548, "Q_barn": -0.04, "natural_abundance_percent": 92.41, "tests_on_radicals": {"with s-like spin": {"all_electron_a_in_HSE06_MHz": 385, "VASP's_error_percent": {"HSE06": -5, "r²SCAN": -7, "PBEsol": -4}}}}, "¹⁴N": {"I": "1", "γ/2π_MHz/T": 3.078, "Q_barn": 0.02044, "natural_abundance_percent": 99.632, "tests_on_radicals": {"with s-like spin": {"all_electron_a_in_HSE06_MHz": 127, "VASP's_error_percent": {"HSE06": 2, "r²SCAN": 13, "PBEsol": 5}}, "with pure p spin": {"all_electron_a_in_HSE06_MHz": 26.2, "VASP's_error_percent": {"HSE06": 6, "r²SCAN": 67, "PBEsol": 22}}, "VASP's_error_in_b_in_HSE06_percent": 3}}, "¹⁷⁷Hf": {"I": "7/2", "γ/2π_MHz/T": 1.728, "Q_barn": 3.37, "natural_abundance_percent": 18.6, "tests_on_radicals": {"with pure d spin": "none", "with s-like spin": {"all_electron_a_in_HSE06_MHz": 511, "VASP's_error_percent": {"HSE06": 10, "r²SCAN": 10, "PBEsol": 12}}, "VASP's_error_in_b_in_HSE06_percent": -7}}, "¹⁷O": {"I": "5/2", "γ/2π_MHz/T": -5.774, "Q_barn": -0.0256, "natural_abundance_percent": 0.038, "tests_on_radicals": {"with s-like spin": {"all_electron_a_in_HSE06_MHz": -275, "VASP's_error_percent": {"HSE06": 3, "r²SCAN": 15, "PBEsol": 6}}, "with pure p spin": {"all_electron_a_in_HSE06_MHz": -58.8, "VASP's_error_percent": {"HSE06": 5, "r²SCAN": 69, "PBEsol": 19}}, "VASP's_error_in_b_in_HSE06_percent": 2}}}, "about_the_shells": "No symmetry was imposed on the runs. The approximate point group has those of the crystal's operations that keep the nearby atoms within 0.07 Å (0.2 Å in a flexible network, if its bonds match), and the main spins and their couplings within 15%, in HSE06 or on a mesh if one was run. Spins and tensors are averaged over it, since the supercell and its k-point often have less symmetry than the defect. Where they split like nuclei by more than that, the group found is too low. A shell is the nuclei of one element that lie about as far from the defect's middle and whose principal values match within about 5% of the largest, by symmetry or by chance. Its values are their mean, and its place, neighbours and axis are those of one of them. Only the defect's own atoms, those with the most spin and the most strongly coupled are given, and none that lies nearly as close to the defect's image in the next cell. The values are for one frozen structure, whose spin can be gathered on fewer atoms than ESR finds. A real centre that hops or tunnels between like distortions shows their average, and one on another of the host's sites may differ.", "approximate_point_group": "C1", "shells": [{"nucleus": "⁷Li", "count": 1, "role": "the defect's own", "place_Å": "-0.51 -0.45 -0.76", "from_the_nearest_atom_with_the_most_spin_Å": 2.8, "neighbours": "3 O at 1.81 to 2.03 Å, 1 N at 2.04 Å and 6 Hf at 2.51 to 2.81 Å", "spin_on_each_atom": {"HSE06": 0.157, "DD-PBE0": 0.157, "r²SCAN": 0.146, "PBEsol": 0.132}, "spin_in_its_sphere_in_HSE06": {"s": 0.005, "p": 0.013}, "isotropic_a_MHz": {"HSE06": 43.6, "DD-PBE0": 43.3, "PBEsol": 34.6}, "axial_b_MHz": {"HSE06": 3.38, "DD-PBE0": 3.37, "r²SCAN": 3.22, "PBEsol": 2.78}, "principal_values_in_HSE06_MHz": [50.3, 40.5, 39.9], "axis_of_b_in_HSE06": "-0.62 0.72 0.31", "quadrupole_coupling_eQVzz/h_MHz": {"HSE06": -0.12, "DD-PBE0": -0.12, "r²SCAN": -0.11, "PBEsol": -0.11}}, {"nucleus": "¹⁴N", "count": 1, "role": "the defect's own", "place_Å": "0.51 0.45 0.76", "from_the_nearest_atom_with_the_most_spin_Å": 3.95, "neighbours": "1 Li at 2.04 Å and 4 Hf at 2.13 to 2.23 Å", "spin_on_each_atom": {"HSE06": 0.002, "DD-PBE0": 0.002, "r²SCAN": 0.003, "PBEsol": 0.003}, "spin_in_its_sphere_in_HSE06": {"p": -0.004}, "isotropic_a_MHz": {"HSE06": -0.91, "DD-PBE0": -0.88, "r²SCAN": -0.38, "PBEsol": -0.76}, "core's_part_of_a_in_HSE06_MHz": 0.26, "axial_b_MHz": {"HSE06": 0.09, "DD-PBE0": 0.09, "r²SCAN": 0.09, "PBEsol": 0.09}, "principal_values_in_HSE06_MHz": [-1.06, -0.95, -0.73], "axis_of_b_in_HSE06": "0.56 0.74 -0.37", "quadrupole_coupling_eQVzz/h_MHz": {"HSE06": 0.53, "DD-PBE0": 0.53, "r²SCAN": 0.53, "PBEsol": 0.56}, "η_in_HSE06": 0.46}, {"nucleus": "¹⁷⁷Hf", "count": 1, "role": "the one with the most spin in HSE06", "place_Å": "-0.03 -3.20 -0.67", "neighbours": "7 O at 2.11 to 2.26 Å and 1 Li at 2.80 Å", "spin_on_each_atom": {"HSE06": 0.23, "DD-PBE0": 0.226, "r²SCAN": 0.216, "PBEsol": 0.189}, "spin_in_its_sphere_in_HSE06": {"s": 0.001, "p": 0.003, "d": 0.208}, "isotropic_a_MHz": {"HSE06": -22.7, "DD-PBE0": -20.8, "r²SCAN": -26.7}, "axial_b_MHz": {"HSE06": 6.76, "DD-PBE0": 6.87, "r²SCAN": 5.51, "PBEsol": 6.04}, "principal_values_in_HSE06_MHz": [-32.7, -26.3, -9.19], "axis_of_b_in_HSE06": "0.07 0.99 -0.11"}, {"nucleus": "¹⁷O", "count": 1, "place_Å": "1.65 -2.19 -1.69", "from_the_nearest_atom_with_the_most_spin_Å": 2.22, "neighbours": "4 Hf at 2.10 to 2.27 Å", "spin_on_each_atom": {"HSE06": 0.082, "DD-PBE0": 0.082, "r²SCAN": 0.079, "PBEsol": 0.073}, "spin_in_its_sphere_in_HSE06": {"s": 0.001, "p": 0.027}, "isotropic_a_MHz": {"HSE06": -9.93, "DD-PBE0": -9.66, "r²SCAN": -16.0, "PBEsol": -4.62}, "core's_part_of_a_in_HSE06_MHz": 5.06, "axial_b_MHz": {"HSE06": -7.8, "DD-PBE0": -7.8, "r²SCAN": -7.79, "PBEsol": -6.89}, "principal_values_in_HSE06_MHz": [-25.5, -2.63, -1.64], "axis_of_b_in_HSE06": "0.73 -0.58 -0.36", "quadrupole_coupling_eQVzz/h_MHz": {"HSE06": -0.41, "DD-PBE0": -0.41, "r²SCAN": -0.42, "PBEsol": -0.38}, "η_in_HSE06": 0.9}, {"nucleus": "¹⁷⁷Hf", "count": 1, "place_Å": "2.57 -3.70 -2.81", "from_the_nearest_atom_with_the_most_spin_Å": 3.41, "neighbours": "7 O at 2.05 to 2.24 Å", "spin_on_each_atom": {"HSE06": 0.024, "DD-PBE0": 0.024, "r²SCAN": 0.027, "PBEsol": 0.03}, "spin_in_its_sphere_in_HSE06": {"s": 0.001, "d": 0.023}, "isotropic_a_MHz": {"HSE06": 23.5, "DD-PBE0": 23.8, "r²SCAN": 20.3, "PBEsol": 22.5}, "axial_b_MHz": {"HSE06": -1.0, "DD-PBE0": -1.02, "r²SCAN": -1.0, "PBEsol": -1.16}, "principal_values_in_HSE06_MHz": [24.7, 24.4, 21.6], "axis_of_b_in_HSE06": "-0.31 -0.58 0.76"}, {"nucleus": "¹⁷⁷Hf", "count": 1, "place_Å": "2.57 1.48 -2.80", "from_the_nearest_atom_with_the_most_spin_Å": 5.76, "neighbours": "7 O at 2.04 to 2.26 Å", "spin_on_each_atom": {"HSE06": 0.014, "DD-PBE0": 0.014, "r²SCAN": 0.016, "PBEsol": 0.019}, "spin_in_its_sphere_in_HSE06": {"s": 0.001, "d": 0.013}, "isotropic_a_MHz": {"HSE06": 16.2, "DD-PBE0": 16.5, "r²SCAN": 13.7, "PBEsol": 15.4}, "axial_b_MHz": {"HSE06": -0.54, "DD-PBE0": -0.55, "r²SCAN": -0.53, "PBEsol": -0.69}, "principal_values_in_HSE06_MHz": [17.0, 16.5, 15.1], "axis_of_b_in_HSE06": "0.47 -0.08 0.88"}, {"nucleus": "¹⁷⁷Hf", "count": 1, "place_Å": "2.10 -0.68 -0.18", "from_the_nearest_atom_with_the_most_spin_Å": 3.34, "neighbours": "6 O at 2.07 to 2.30 Å, 1 N at 2.16 Å and 1 Li at 2.68 Å", "spin_on_each_atom": {"HSE06": 0.116, "DD-PBE0": 0.115, "r²SCAN": 0.112, "PBEsol": 0.106}, "spin_in_its_sphere_in_HSE06": {"s": 0.001, "p": 0.002, "d": 0.103}, "isotropic_a_MHz": {"HSE06": -10.0, "DD-PBE0": -9.32, "r²SCAN": -15.6}, "axial_b_MHz": {"HSE06": 4.76, "DD-PBE0": 4.87, "r²SCAN": 4.16, "PBEsol": 4.68}, "principal_values_in_HSE06_MHz": [-15.3, -14.2, -0.49], "axis_of_b_in_HSE06": "0.99 0.13 0.09"}, {"nucleus": "¹⁷O", "count": 1, "place_Å": "0.96 0.40 -1.86", "from_the_nearest_atom_with_the_most_spin_Å": 3.93, "neighbours": "1 Li at 2.03 Å and 4 Hf at 2.14 to 2.30 Å", "spin_on_each_atom": {"HSE06": 0.031, "DD-PBE0": 0.031, "r²SCAN": 0.031, "PBEsol": 0.03}, "spin_in_its_sphere_in_HSE06": {"s": 0.001, "p": 0.012}, "isotropic_a_MHz": {"HSE06": -7.14, "DD-PBE0": -7.09, "r²SCAN": -9.7, "PBEsol": -4.38}, "core's_part_of_a_in_HSE06_MHz": 2.13, "axial_b_MHz": {"HSE06": -3.9, "DD-PBE0": -3.93, "r²SCAN": -3.79, "PBEsol": -3.58}, "principal_values_in_HSE06_MHz": [-14.9, -3.65, -2.82], "axis_of_b_in_HSE06": "0.80 0.34 -0.50", "quadrupole_coupling_eQVzz/h_MHz": {"HSE06": 1.05, "DD-PBE0": 1.04, "r²SCAN": 1.03, "PBEsol": 0.96}, "η_in_HSE06": 0.5}], "agreement_between_methods": {"about": "Each is against HSE06. The overlap is 1 − Σ|s − s′|/Σ(|s| + |s′|) over all atoms, and is 1 where their spins are the same. The counts and the mean are over the shells above that have a principal value of 5 MHz or more in HSE06, and the mean is of the changes' sizes, in the principal value whose axis lies nearest to that of HSE06's largest. DD-PBE0 has nearly HSE06's share of exact exchange in this host, so their agreement is little test.", "DD-PBE0": {"overlap_of_the_atoms'_spins": 0.99, "shells_with_the_same_sign_of_a": "7 of 7", "same_strongest_shell": true, "mean_change_in_the_largest_principal_value_percent": 2}, "r²SCAN": {"overlap_of_the_atoms'_spins": 0.96, "shells_with_the_same_sign_of_a": "6 of 6", "same_strongest_shell": true, "mean_change_in_the_largest_principal_value_percent": 18}, "PBEsol": {"overlap_of_the_atoms'_spins": 0.91, "shells_with_the_same_sign_of_a": "7 of 7", "same_strongest_shell": true, "mean_change_in_the_largest_principal_value_percent": 22}}, "host_crystal": {"space_group": "P2_1/c", "primitive_cell_Å": ["5.1136 0.0000 -0.0068", "0.0000 5.1816 0.0000", "-0.8647 0.0000 5.2237"], "supercell_matrix": [[-1, 2, -1], [1, 2, 1], [2, -1, -1]], "nearest_image_Å": 12.4}, "run_times": ["a rough start in PBEsol or PBEsol+U, an HSE06 relaxation, and the couplings in HSE06 and then in the three other methods, in VASP (145 atoms): 7,352 s on 16 vCPUs (Intel Xeon)."]}